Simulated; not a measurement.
{"formula": "Tl2NbOF5", "space_group": "I4mm", "property": "band gap", "method": {"name": "HSE06, without phonons or spin–orbit coupling, but for the values that name the coupling", "program": "dft"}, "notes": ["The change that spin–orbit coupling makes to the gap is from HSE06 made self-consistent with it.", "In our tests on five halides of Tl or Pb, HSE06's gap with the coupling was 0.4 to 1.0 eV narrower than the measured one.", "Coordinates of k are in the reciprocal axes of the conventional cell."], "structure": {"cell": {"a": 5.784, "c": 9.51}, "sites": [["Tl", "4b", 0, 0.5, 0], ["Nb", "2a", 0, 0, 0.2509], ["O", "2a", 0, 0, 0.4368], ["F", "2a", 0, 0, 0.0288], ["F", "8c", 0.2356, 0.2356, 0.2246]], "relaxed_in": "r²SCAN+rVV10", "starting_structure": "a calculated one from the Alexandria database"}, "values": {"band_gap_eV": 4.79, "gap_type": "indirect", "valence_top_at": "zone-boundary point k = (0.5, 0.5, 0)", "conduction_bottom_at": "zone-boundary point k = (0, 0, 1)", "least_direct_gap_eV": 5.0, "least_direct_gap_at": "zone-boundary point k = (0.5, 0.5, 0)", "band_gap_with_spin_orbit_eV": 4.76, "least_direct_gap_with_spin_orbit_eV": 4.97}, "ground_state": {"method": "r²SCAN+rVV10", "program": "dft", "energy_above_hull_meV_per_atom": 42, "band_gap_eV": 3.88, "band_gap_with_spin_orbit_eV": 3.86, "magnetic_order": "none"}, "notes_on_the_results": {"on_the_method": {"known_error": "In our tests on 35 oxides of early transition metals to which it gave over 4 eV, HSE06's gap was always wider than the measured one, mostly an edge of absorption, by 1.0 eV on average."}}, "run_times": {"this_property": ["HSE06 single point with band energies, 2 runs (9 atoms, bands at 2 k-points): 9 s (32 k-points) and 9 s (3×3×3 k-mesh) on 16 vCPUs (Intel Xeon).", "HSE06+SOC single point with band energies (9 atoms, 3×3×3 k-mesh, bands at 2 k-points): 62 s on 16 vCPUs (Intel Xeon).", "Together these used 21 vCPU-minutes."]}}